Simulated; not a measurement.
{"formula": "Sr4Cu3In", "space_group": "Pmm2", "property": "relaxed structure and formation energy", "method": {"name": "r²SCAN", "program": "dft", "known_error": "On alloys and other crystals with few anions or none in our tests, it missed measured formation enthalpies by 0.05 eV per atom and volumes by 1.5% on average. Its competing phases and elements may have used any of our builds. Put on one zero, their energies agreed within 0.13 meV per atom in nine of ten, but about one magnetic run in fifty ended in another state."}, "notes": ["A learned potential took the relaxation's first steps, and DFT finished it. No distortion of lower symmetry was looked for, except any that an order of spins or orbitals brings, so the crystal may be unstable against one.", "The hull is built from a list of measured and predicted phases of these elements, in the same method. Most of those were relaxed by a learned potential and then loosely by DFT, which in a few left the potential's cell as it was.", "In our tests the cohesive energies of 22 transition metals missed by 0.4 eV per atom on average, and a compound carries its elements' errors in proportion.", "The states at the Fermi level are averaged over about 0.1 eV.", "A label such as Sr1 counts that element's sites, in the structure's order.", "The formation energy is relative to fcc Sr (ferromagnetic in r²SCAN, unlike the real metal; the moments lower that metal by about 8 meV per Sr atom), fcc Cu and tetragonal In.", "Our list of phases has no other structure of this formula, so none was compared."], "structure": {"cell": {"a": 4.556, "b": 4.529, "c": 11.784}, "sites": [["Sr", "1a", 0, 0, 0], ["Sr", "1b", 0, 0.5, 0.3011], ["Sr", "1c", 0.5, 0, 0.5108], ["Sr", "1d", 0.5, 0.5, 0.7792], ["Cu", "1a", 0, 0, 0.6914], ["Cu", "1b", 0, 0.5, 0.5983], ["Cu", "1c", 0.5, 0, 0.2115], ["In", "1d", 0.5, 0.5, 0.0894]], "relaxed_in": "r²SCAN", "before_relaxation": {"source": "a calculated one from the Alexandria database", "space_group": "Pmm2", "cell": {"a": 4.514, "b": 4.573, "c": 11.897}, "sites": [["Sr", "1a", 0, 0, 0], ["Sr", "1b", 0, 0.5, 0.3023], ["Sr", "1c", 0.5, 0, 0.5124], ["Sr", "1d", 0.5, 0.5, 0.7809], ["Cu", "1a", 0, 0, 0.6974], ["Cu", "1b", 0, 0.5, 0.5952], ["Cu", "1c", 0.5, 0, 0.2143], ["In", "1d", 0.5, 0.5, 0.0901]]}}, "values": {"formation_energy_eV_per_atom": -0.127, "energy_above_hull_meV_per_atom": 82, "cohesive_energy_eV_per_atom": 2.78, "band_gap_eV": 0.0, "states_at_fermi_level_per_eV_per_atom": 0.71, "unenhanced_sommerfeld_coefficient_mJ_per_K2_per_mol_of_atoms": 1.68, "density_g_per_cm3": 4.48, "volume_Å3_per_atom": 30.39, "magnetic_order": "none", "dimensions_of_bonding": 3, "is_polar": true, "nearest_neighbours_Å": {"Cu–Cu": 2.52, "Cu–In": 2.68, "Sr–Cu": 3.12, "Sr–In": 3.38}, "neighbours": {"Sr1": "3 Cu (2 at 3.38 and 1 at 3.64 Å), 4 In at 3.38 Å and 6 Sr (4 at 4.13 and 2 at 4.21 Å)", "Sr2": "2 In at 3.38 Å, 5 Cu (4 at 3.38 and 1 at 3.50 Å) and 4 Sr at 4.05 Å", "Sr3": "7 Cu (2 at 3.12, 4 at 3.37 and 1 at 3.53 Å) and 6 Sr (2 at 3.89 and 4 at 4.05 Å)", "Sr4": "6 Cu (2 at 3.12 and 4 at 3.37 Å), 1 In at 3.66 Å and 6 Sr (2 at 3.89 and 4 at 4.13 Å)", "Cu1 and Cu2": "2 Cu at 2.52 Å (128° apart) and 7 Sr at 3.12 to 3.64 Å", "Cu3": "2 In at 2.68 Å (115° apart) and 7 Sr (6 at 3.38 and 1 at 3.53 Å)", "In": "2 Cu at 2.68 Å (115° apart) and 7 Sr (6 at 3.38 and 1 at 3.66 Å)"}, "lowest_mixture_of_other_formulas": [{"formula": "Sr28In11", "space_group": "Imm2", "share_of_atoms": 0.443, "formation_energy_eV_per_atom": -0.388, "structure_is_from": "the Materials Project"}, {"formula": "SrCu3", "space_group": "R-3m", "share_of_atoms": 0.386, "formation_energy_eV_per_atom": -0.062, "structure_is_from": "OQMD"}, {"formula": "SrCu", "space_group": "P6_3/mmc", "share_of_atoms": 0.171, "formation_energy_eV_per_atom": -0.076, "structure_is_from": "the Materials Project"}], "energy_above_that_mixture_meV_per_atom": 82}, "notes_on_the_results": {"notes": ["Weak moments appear on a coarse mesh of k-points, but the finest leaves only a net 0.21 μB in its cell of 8 atoms, which counts as a trace."]}, "run_times": {"relaxation_and_ground_state": ["The learned potential PET-MAD, first guess at the structure, which DFT may not use (8 atoms): 13 s on 4 vCPUs (AMD EPYC).", "r²SCAN single point, 4 runs (8 atoms): from 12 s (128 k-points, light settings) to 35 s (128 k-points, spin-polarised, light settings) on 4 vCPUs (AMD EPYC), summing to 1.7 min.", "r²SCAN single point (8 atoms, 384 k-points, spin-polarised): 26 s on 16 vCPUs (AMD EPYC).", "r²SCAN relaxation, 2 runs (8 atoms, spin-polarised): 41 s (168 k-points, 6 steps) and 64 s (384 k-points, 5 steps) on 16 vCPUs (AMD EPYC).", "r²SCAN single point with band energies (8 atoms, 196 k-points, bands at 158 k-points): 13 s on 16 vCPUs (AMD EPYC).", "Together these used 46 vCPU-minutes."]}}